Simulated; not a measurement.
{"formula": "K2PdAs2Se6", "space_group": "P-3", "property": "effective masses", "method": {"name": "r²SCAN+rVV10 without spin–orbit coupling or phonons, as the bare bands' conductivity masses, averaged over each edge's carriers at 300 K", "program": "The DFT code and BoltzTraP2 26.3.1"}, "notes": ["A carrier's mass is the harmonic mean over directions.", "The distance to the next band is the least at one k-point, among the states within 0.1 eV of the edge.", "Coordinates of k are in the reciprocal axes of the conventional cell."], "caution": "Some of these results are doubtful; see the notes after them.", "structure": {"cell": {"a": 6.824, "c": 7.288}, "sites": [["K", "2d", "1/3", "2/3", 0.4109], ["Pd", "1a", 0, 0, 0], ["As", "2d", "1/3", "2/3", 0.9574], ["Se", "6g", 0.0988, 0.3269, 0.7857]], "relaxed_in": "r²SCAN+rVV10", "starting_structure": "a calculated one, made by putting other elements into a structure from the Materials Project or the Crystallography Open Database and relaxing it with the learned potential PET-OMat"}, "values": {"electron_mass_mₑ": 1.1, "electron_masses_by_direction_mₑ": {"in the ab plane": 0.75, "along c": 5.5}, "electron_density_of_states_mass_mₑ": 2.9, "effective_density_of_conduction_states_at_300_K_per_cm3": 1.2e+20, "conduction_bottom_at": "L", "distance_to_the_next_conduction_band_eV": 0.52, "hole_mass_mₑ": 1.5, "hole_masses_by_direction_mₑ": {"in the ab plane": 1.3, "along c": 2.4}, "hole_density_of_states_mass_mₑ": 3.9, "effective_density_of_valence_states_at_300_K_per_cm3": 1.9e+20, "valence_top_at": "near k = (0.19, −0.11, 0.48)", "distance_to_the_next_valence_band_eV": 0.33}, "ground_state": {"method": "r²SCAN+rVV10", "program": "dft", "energy_above_hull_meV_per_atom": 23, "magnetic_order": "none"}, "notes_on_the_results": {"notes": ["The gap of these bands, 0.40 eV, is well under HSE06's with spin–orbit coupling, 0.82, so their edges may be other states than the real ones, or have other shapes.", "The remaining notes are on the crystal's structure and ground state.", "In r²SCAN+rVV10, a gap as narrow as this crystal's is often half the real one, or less."], "on_the_method": {"known_error": "These bands' gap is far from HSE06's, which our tests don't cover, and a light band's mass can then be off by a factor of two or more."}}, "run_times": {"this_property": ["r²SCAN+rVV10 single point with band energies, 5 runs (11 atoms, 96 k-points): from 7 s (bands at 36 k-points) to 49 s (bands at 266 k-points) on 16 vCPUs, summing to 2.3 min.", "r²SCAN+rVV10 single point with band energies, 2 runs (11 atoms, 96 k-points): 14 s (bands at 1 k-point) and 22 s (bands at 11 k-points) on 4 vCPUs (Intel Xeon).", "BoltzTraP2, band interpolation and Boltzmann transport (11 atoms, 4 bands, 529 irreducible k-points): 22 s on 4 vCPUs (AMD EPYC).", "Together these used 40 vCPU-minutes."]}}